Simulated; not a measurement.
{"step": "Si2H6* → SiH3SiH2* + H*", "covered_by": "PF3*, 2 in the cell, or 1.7 a nm²", "face": "NiSi₂(111)", "about": "Part of a network of reactions for the thermal atomic layer deposition of NiSi2 on itself. The slab was cut from the crystal at rev-vdW-DF2's lattice (a = 5.437 Å), and is 10.9 Å thick, with its lowest 50% of atoms held and Si outermost. In rev-vdW-DF2 it had the lowest surface energy of 18 endings of 9 low-index faces that aren't polar, each in its smallest cell, at chemical potentials midway between those of the film's equilibria with its two neighbouring solids. In rev-vdW-DF2's tests of this slab with Cl, CO and an adatom, a finer k-mesh than the energies' moved an energy of adsorption by up to 0.02 eV (2.5%), a wider cell (where the site was the same) by 0.009 eV (1.1%), and more held layers by 0.01 eV (1.2%), where the percentages are of those energies' mean size.", "method": "Plane-wave PAW DFT in our DFT code. rev-vdW-DF2 made the structures and vibrations, from starts that learned potentials proposed, and r²SCAN+rVV10, optB88-vdW and RPBE are single points on those structures. optB88-vdW is close kin to rev-vdW-DF2, so their agreement shows little. RPBE has no dispersion, so it binds large fragments too weakly, to the slab and to each other. A star marks what is adsorbed. Energies are electronic, with no zero-point energy unless they say so. PET-MAD ran with D3 dispersion. The slab is Ni36Si72, with its lowest 54 atoms held, in a cell of 1.15 nm² by 30 Å, with a dipole correction. Its k-mesh is 2×2 shifted for structures and 3×3 shifted for energies, which are extrapolated from a Gaussian smearing of 0.2 eV. Each energy had a search for lower electronic states. rev-vdW-DF2's also tested for a magnet, and the other methods have spin only where it found one. In a bond or a structure the slab's atoms are marked (s) and the layer's (l), and z is from the slab's highest atom under the layer alone. Atoms count as bonded within 1.22 times the sum of their covalent radii plus 0.1 Å, and hollows of different stacking aren't told apart. Wavenumbers are with the slab held still, so by the reduced mass the stretch of a bond to one of its atoms is too low, by up to about half where that atom is much the lighter. The layer is held still too, so the stretch of a heavy atom's bond to one of its light atoms can be several times too low. The layer's copies are spectators, and whatever the equation names is added to them. Every structure has that same count, which stay whole on the slab but are arranged anew, and its energy is taken against the layer alone, as its own search arranged it, which needn't be the lowest way. What is added can squeeze the spectators into the rest of a small cell, which can cost more than on a wide face at this coverage. Only a metal atom that is added, bare or in a complex, may bond to spectators, and not if one of its ligands is their like. Any other bond to one counts as another species, and so as another step. Whether such a layer would form, or last at a process's temperature, isn't tested here. Each reactant and product is at its lowest found, in a cell of its own with the whole layer. But Si2H6* was sought by landing the free molecule, so a lower form may lie behind a barrier. A path may pass through such a form, and the values still count from the given one.", "the_layer_alone_in_rev-vdW-DF2": {"copies_by_their_bonds": {"P to 1 Si": 2}}, "search": "The learned potential PET-MAD began 18 scans and 40 guesses with the bonds half made, tried tops in 112 further arrangements of the spectators, and refined the lowest. DFT tried 3 of its lowest paths, and a lower one may exist. Moves between sites, of the spectators too, are taken to be faster than the step.", "known_errors": ["Against 15 barriers of small molecules on Ru, Rh, Ir and NiAl, derived from measurements (three are those of functionals that match molecular beams, one of them RPBE), the mean absolute error was 0.41 eV (46% of the mean size) in rev-vdW-DF2, 0.50 (55%) in r²SCAN+rVV10, 0.35 (39%) in optB88-vdW and 0.16 (18%) in RPBE. On average rev-vdW-DF2 put the 7 from the gas 0.56 eV (77%) too low, the 5 splittings on the surface 0.29 eV (31%) too low and the 3 recombinations 0.28 eV (22%) too high. In rev-vdW-DF2, 29 differences between them of over 0.2 eV (0.87 on average) were 58% off, and 86% had the right sign. So rev-vdW-DF2 missed our pass mark (0.2 eV and 25%, with differences under 50% off and 85% right in sign). RPBE met it. Trends between faces are barely tested. No measured case had a halogen, a precursor or a large ligand, or was on Mo or a silicide.", "That check is of clean faces. Among spectators only two values were checked, water's binding among O on Ru and CO's barrier to burning among O on Rh (with 0.44 of a layer, against the measured 0.5), and the mean absolute error was 0.18 eV (20% of the mean size) in rev-vdW-DF2, 0.33 (37%) in r²SCAN+rVV10, 0.18 (21%) in optB88-vdW and 0.27 (30%) in RPBE. These are too few for a pass.", "A lower arrangement may exist. A fragment that is no step's reactant has seldom had such a start.", "Of 161 random states and tops on covered faces, a search twice as long from another seed found one lower by over 0.1 eV for 29 (18%), by 1.12 eV at most, and only a higher one for 25. It found one for 1 of the 2 that had none.", "In 14 random cases with no spin in the narrower cells, VASP's r²SCAN+rVV10 gave the saddles' heights over their two ends within 0.008 eV of this program's on average (1.0% of their mean size), and 0.04 eV at worst."], "outcome": "The top is a saddle that was converged on DFT's forces, with a negative curvature along its mode. DFT relaxations from its two sides gave the structures before and after it. Those could stop at 0.05 eV/Å, so either may be a shelf and no true minimum.", "top_above_the_reactants_eV": {"covered": {"rev-vdW-DF2": 0.54, "r²SCAN+rVV10": 0.56, "optB88-vdW": 0.61, "RPBE": 0.69, "range": "0.15 eV, 25% of their mean size (0.07 eV without RPBE)"}, "clean": {"rev-vdW-DF2": 0.55, "r²SCAN+rVV10": 0.57, "optB88-vdW": 0.6, "RPBE": 0.67}}, "top_above_the_free_molecule_eV": {"covered": {"rev-vdW-DF2": 0.12, "r²SCAN+rVV10": 0.17, "optB88-vdW": 0.07, "RPBE": 0.89, "range": "0.82 eV, 262% of their mean size (0.10 eV without RPBE)", "signs": "agree"}, "clean": {"rev-vdW-DF2": 0.19, "r²SCAN+rVV10": 0.22, "optB88-vdW": 0.16, "RPBE": 0.87}}, "top_above_the_products_eV": {"covered": {"rev-vdW-DF2": 1.39, "r²SCAN+rVV10": 1.61, "optB88-vdW": 1.43, "RPBE": 1.47, "range": "0.22 eV, 15% of their mean size (0.22 eV without RPBE)"}, "clean": {"rev-vdW-DF2": 1.31, "r²SCAN+rVV10": 1.55, "optB88-vdW": 1.33, "RPBE": 1.36}}, "reaction_energy_eV": {"covered": {"rev-vdW-DF2": -0.85, "r²SCAN+rVV10": -1.05, "optB88-vdW": -0.83, "RPBE": -0.78, "range": "0.27 eV, 31% of their mean size (0.22 eV without RPBE)", "signs": "agree"}, "clean": {"rev-vdW-DF2": -0.76, "r²SCAN+rVV10": -0.98, "optB88-vdW": -0.74, "RPBE": -0.68}}, "rise_of_the_top_from_the_clean_face_eV": {"rev-vdW-DF2": -0.07, "r²SCAN+rVV10": -0.05, "optB88-vdW": -0.09, "RPBE": 0.01, "range": "0.10 eV, of values near zero (0.04 eV without RPBE)", "signs": "too near zero to tell"}, "rates": {"about": "By transition-state theory, at kT/h over the highest in free energy of the top and the two sides, with no tunnelling, diffusion or count of equivalent paths. Where two fragments meet, a constant is per site, and is to be multiplied by both coverages. The adsorbate's atoms vibrate harmonically on a rigid slab, with imaginary modes and those under 50 cm⁻¹ raised to that, which understates the entropy of what is loosely bound. They leave out the layer's own vibrations and the entropy of its arrangements.", "°C": [200, 300, 400], "forward": {"rev-vdW-DF2_zero_point_change_to_the_top_eV": -0.1, "rev-vdW-DF2_prefactor_over_the_top_at_300_°C_per_s": "5.8e+11", "log10_rate_constant_per_s": {"rev-vdW-DF2": [7.0, 7.8, 8.4], "r²SCAN+rVV10": [6.8, 7.7, 8.3], "optB88-vdW": [6.3, 7.3, 8.0], "RPBE": [5.5, 6.6, 7.4], "range": [1.5, 1.2, 1.0], "range_without_RPBE": [0.7, 0.5, 0.4]}}, "backward": {"rev-vdW-DF2_zero_point_change_to_the_top_eV": -0.08, "rev-vdW-DF2_prefactor_over_the_top_at_300_°C_per_s": "3.9e+12", "log10_rate_constant_per_s": {"rev-vdW-DF2": [-1.4, 1.1, 2.8], "r²SCAN+rVV10": [-3.8, -0.9, 1.2], "optB88-vdW": [-1.9, 0.7, 2.5], "RPBE": [-2.2, 0.4, 2.2], "range": [2.4, 2.0, 1.6], "range_without_RPBE": [2.4, 2.0, 1.6]}}, "from_the_gas": {"about": "Of an ideal gas that is trapped at every collision, and then either leaves or takes this step, on 15 sites a nm². It assumes a free way to where the path begins, which may be a ready hole in the layer, so the real chance may be orders of magnitude lower.", "collisions_per_site_and_s_at_10_Pa": [10000.0, 9300.0, 8600.0], "log10_chance_per_collision_if_the_way_in_is_free": {"rev-vdW-DF2": [-4.1, -3.8, -3.6], "r²SCAN+rVV10": [-4.6, -4.2, -3.9], "optB88-vdW": [-3.5, -3.4, -3.2], "RPBE": [-12.2, -10.5, -9.3], "range": [8.7, 7.1, 6.1], "range_without_RPBE": [1.1, 0.8, 0.7]}}}, "in_rev-vdW-DF2": {"apart": {"Si2H6*": "it lies clear of the slab", "H*": "H to 1 Si", "SiH3SiH2*": "Si to 1 Si"}, "along_the_path": {"before": {"eV_against_the_top_on_the_structures_mesh": -0.57, "parting_Si1–H4_Å": 1.5, "bonded": "it lies clear of the slab"}, "top": {"eV_against_the_top_on_the_structures_mesh": 0.0, "parting_Si1–H4_Å": 1.67, "bonded": "Si to 1 Si"}, "after": {"eV_against_the_top_on_the_structures_mesh": -1.34, "parting_Si1–H4_Å": 3.78, "bonded": "Si to 1 Si; H to 1 Si"}}, "at_the_top": {"bonds_to_the_slab_Å": {"Si1–Si(s)": [2.73]}, "own_bonds_Å": {"Si1–H2": 1.51, "Si1–H3": 1.51, "Si1–H4": 1.67, "Si1–Si5": 2.39, "Si5–H6": 1.5, "Si5–H7": 1.5, "Si5–H8": 1.5}, "bader_charge_e": -0.18, "bader_charges_e": {"Si1": 1.62, "H2": -0.63, "H3": -0.63, "H4": -0.48, "Si5": 1.89, "H6": -0.65, "H7": -0.65, "H8": -0.66}, "work_function_eV": {"the_layer_alone": 4.33, "with_it": 4.49}, "wavenumbers_cm-1": "363i 46 65 72 110 196 236 324 380 423 498 573 633 800 814 854 891 906 1166 2051 2075 2099 2115 2141", "to_the_nearest_spectators_Å": ["H3–F(l) 3.45", "H2–F(l) 3.64"], "structure_Å": "Si1 0.00 0.00 2.47; H2 0.33 -1.37 3.00; H3 0.59 1.06 3.37; H4 1.27 0.11 1.40; Si5 -2.30 0.19 3.08; H6 -2.73 1.62 2.96; H7 -2.48 -0.25 4.50; H8 -3.18 -0.65 2.20; Si(s) -1.07 0.55 0.01; F(l) 3.31 3.14 2.96; F(l) 3.43 -3.28 3.00"}}, "notes": ["In RPBE the reactant lies above the free molecule at this structure, so barriers and rates from that state mean little there."], "doubts": ["Some of these results are doubtful; see the notes after them."], "notes_on_the_results": {"doubts": ["In rev-vdW-DF2 2 of 5 starts of H* didn't stay as they were. The lowest of those bonded to a spectator, or changed or pushed off one, 0.22 eV below the given state, which may be short-lived.", "In rev-vdW-DF2 1 of 5 starts of SiH3SiH2* didn't stay as they were. The lowest of those became SiH2SiH2* + H*, 0.67 eV below the given state, which may be short-lived."]}, "run_times": ["a search for a fragment's layers with the learned potential PET-MAD (144 atoms): 3,262 s on 16 vCPUs (AMD EPYC).", "anneals by molecular dynamics, and relaxations with a learned potential, and not DFT (116 atoms): 118 s on one shared H100.", "relaxations with a learned potential, and not DFT (116 atoms): 2 s on one shared H100.", "rev-vdW-DF2 relaxation of a slab in our DFT code, 4 runs (116 atoms): 98 to 170 s each on 16 vCPUs (AMD EPYC).", "rev-vdW-DF2 single point on a slab in our DFT code, with a search for lower electronic states, 4 runs (116 to 124 atoms): 29 to 510 s each on 16 vCPUs (AMD EPYC, Intel Xeon).", "a search for a fragment's poses with the learned potential PET-MAD (116 atoms): 408 s on 16 vCPUs (AMD EPYC).", "a search for a step's saddles with the learned potential PET-MAD, 2 runs (116 to 124 atoms): 2,474 to 3,626 s each on 16 vCPUs (AMD EPYC).", "a search for a fragment's poses among spectators with the learned potential PET-MAD (124 atoms): 600 s on 16 vCPUs (Intel Xeon).", "rev-vdW-DF2 search for a saddle and its ends in our DFT code, with the learned potential PET-MAD choosing the steps (124 atoms): 6,694 s on 16 vCPUs (Intel Xeon).", "r²SCAN+rVV10 single point on a slab in our DFT code, with a search for lower electronic states, 2 runs (116 to 124 atoms): 179 to 284 s each on 16 vCPUs (AMD EPYC, Intel Xeon).", "optB88-vdW single point on a slab in our DFT code, with a search for lower electronic states, 2 runs (116 to 124 atoms): 66 to 109 s each on 16 vCPUs (AMD EPYC, Intel Xeon).", "RPBE single point on a slab in our DFT code, with a search for lower electronic states, 2 runs (116 to 124 atoms): 97 to 116 s each on 16 vCPUs (Intel Xeon).", "rev-vdW-DF2 force constants of an adsorbate by finite differences in our DFT code, 2 runs (124 atoms): 402 to 1,111 s each on 16 vCPUs (AMD EPYC, Intel Xeon)."]}